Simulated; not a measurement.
{"formula": "Y3MgIr2PdZn2", "space_group": "Amm2", "property": "Bader charges", "method": {"name": "r²SCAN, with Bader's analysis of the density", "program": "our DFT code", "known_error": "In our tests on over 100 crystals, our DFT code's and VASP's mean charges of an element differed by 0.01 e in the median, and by about 0.3 e at most, in perchlorates, where our DFT code's match a calculation with all the electrons."}, "notes": ["A Bader charge is not an oxidation state: in a salt it's usually smaller, and in an alloy it also counts how the atoms share the space.", "Our own script averages the atoms' charges, and gives any maximum of the density on a bond between two like atoms of a non-metal or metalloid to those atoms.", "Electrons between the atoms, as in an electride, count as an atom's unless the density has a maximum there.", "The values leave out spin–orbit coupling."], "values": {"mean_charges_e": {"Y": 1.68, "Mg": 1.45, "Ir": -2.27, "Pd": -1.71, "Zn": -0.12}, "mean_basin_volumes_Å3": {"Y": 15.1, "Mg": 6.9, "Ir": 31.2, "Pd": 27.4, "Zn": 17.1}}, "structure": {"cell": {"a": 3.905, "b": 12.532, "c": 7.202}, "sites": [["Y", "2a", 0, 0, 0], ["Y", "4d", 0, 0.2128, 0.393], ["Mg", "2b", 0.5, 0, 0.3573], ["Ir", "4e", 0.5, 0.1654, 0.1004], ["Pd", "2a", 0, 0, 0.6073], ["Zn", "4e", 0.5, 0.1279, 0.7198]], "relaxed_in": "r²SCAN", "starting_structure": "a calculated one from the Open Quantum Materials Database"}, "ground_state": {"method": "r²SCAN", "program": "our DFT code", "energy_above_hull_meV_per_atom": 0, "magnetic_order": "none"}, "run_times": {"this_property": ["Our DFT code, r²SCAN single point with Bader charges (9 atoms, 540 k-points): 62 s on 4 vCPUs (AMD EPYC)."]}}